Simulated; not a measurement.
{"formula": "Ba2In7Si", "space_group": "P-4m2", "property": "relaxed structure and formation energy", "method": {"name": "r²SCAN", "program": "dft", "known_error": "On alloys and other crystals with few anions or none in our tests, it missed measured formation enthalpies by 0.05 eV per atom and volumes by 1.5% on average. Its competing phases and elements may have used any of our builds. Put on one zero, their energies agreed within 0.13 meV per atom in nine of ten, but about one magnetic run in fifty ended in another state."}, "notes": ["A learned potential took the relaxation's first steps, and DFT finished it. No distortion of lower symmetry was looked for, except any that an order of spins or orbitals brings, so the crystal may be unstable against one.", "The hull is built from a list of measured and predicted phases of these elements, in the same method. Most of those were relaxed by a learned potential and then loosely by DFT, which in a few left the potential's cell as it was.", "The states at the Fermi level are averaged over about 0.1 eV.", "A label such as In1 counts that element's sites, in the structure's order.", "The formation energy is relative to bcc Ba, tetragonal In and diamond Si.", "Our list of phases has no other structure of this formula, so none was compared."], "values": {"formation_energy_eV_per_atom": -0.419, "energy_above_hull_meV_per_atom": 64, "cohesive_energy_eV_per_atom": 2.97, "band_gap_eV": 0.0, "states_at_fermi_level_per_eV_per_atom": 0.24, "unenhanced_sommerfeld_coefficient_mJ_per_K2_per_mol_of_atoms": 0.56, "density_g_per_cm3": 6.25, "volume_Å3_per_atom": 29.38, "magnetic_order": "none", "dimensions_of_bonding": 3, "is_polar": false, "nearest_neighbours_Å": {"In–In": 2.84, "In–Si": 2.87, "Ba–In": 3.75}, "neighbours": {"Ba": "14 In at 3.75 to 3.95 Å and 2 Si at 3.75 Å", "In1 and In2": "8 In (4 at 2.97 and 4 at 3.55 Å) and 4 Ba at 3.95 Å [distorted cuboctahedron]", "In3": "4 In at 2.87 Å, 4 Si at 3.55 Å and 4 Ba at 3.75 Å", "In4": "3 In (1 at 2.84 and 2 at 2.87 Å), 2 Si at 2.87 Å and 4 Ba at 3.81 Å", "In5": "5 In (1 at 2.84 and 4 at 2.97 Å) and 4 Ba at 3.84 Å", "Si": "4 In at 2.87 Å and 4 Ba at 3.75 Å [4 more In at 3.55 Å]"}, "lowest_mixture_of_other_formulas": [{"formula": "BaIn4", "space_group": "I4/mmm", "share_of_atoms": 0.875, "formation_energy_eV_per_atom": -0.513, "structure_is_from": "the Materials Project"}, {"formula": "BaSi2", "space_group": "Pnma", "share_of_atoms": 0.075, "formation_energy_eV_per_atom": -0.456, "structure_is_from": "the Materials Project"}, {"formula": "Si", "share_of_atoms": 0.05}], "energy_above_that_mixture_meV_per_atom": 64}, "structure": {"cell": {"a": 5.019, "c": 11.667}, "sites": [["Ba", "2g", 0, 0.5, 0.2612], ["In", "1a", 0, 0, 0], ["In", "1b", 0.5, 0.5, 0], ["In", "1c", 0.5, 0.5, 0.5], ["In", "2g", 0, 0.5, 0.62], ["In", "2g", 0, 0.5, 0.8638], ["Si", "1d", 0, 0, 0.5]], "relaxed_in": "r²SCAN", "before_relaxation": {"source": "a guess, made by putting other elements into a known structure and scaling its cell", "space_group": "P-4m2", "cell": {"a": 5.057, "c": 11.555}, "sites": [["Ba", "2g", 0, 0.5, 0.2596], ["In", "1a", 0, 0, 0], ["In", "1b", 0.5, 0.5, 0], ["In", "1c", 0.5, 0.5, 0.5], ["In", "2g", 0, 0.5, 0.62], ["In", "2g", 0, 0.5, 0.8653], ["Si", "1d", 0, 0, 0.5]]}}, "notes_on_the_results": {"notes": ["No moments survive from a start with parallel spins."]}, "run_times": {"relaxation_and_ground_state": ["The learned potential PET-MAD, first guess at the structure, which DFT may not use (10 atoms): 10 s on 4 vCPUs (Intel Xeon).", "r²SCAN single point, 4 runs (10 atoms): from 11 s (100 k-points, light settings) to 23 s (294 k-points) on 4 vCPUs, summing to 71 s.", "r²SCAN relaxation (10 atoms, 128 k-points, 5 steps): 8 s on 16 vCPUs (AMD EPYC).", "r²SCAN single point with band energies (10 atoms, 144 k-points, bands at 102 k-points): 16 s on 16 vCPUs (AMD EPYC).", "Together these used 12 vCPU-minutes."]}}